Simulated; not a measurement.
{"formula": "FeGe", "space_group": "P2_13", "property": "Raman spectrum", "method": {"name": "harmonic modes at Γ, from force constants by displacements in r²SCAN", "program": "The DFT code, with our own scripts for the modes and their symmetries", "known_error": "In our tests on 8 metals, half of 23 measured Raman lines were met within 2.1%, but three were 13 to 15% off."}, "notes": ["Only a few kinds of bond are examined in naming a mode's motion, so it may also stretch others.", "The lines' areas aren't calculated.", "The magnetic order has less symmetry than the atoms, and the modes are averaged over its domains, so any splitting that it causes is left out.", "Scattering by magnons is left out.", "The k-points can move a metal's low modes far: in our tests a denser mesh raised one by half in one metal, and made a large imaginary one real in another.", "The remaining notes are on the crystal's structure and ground state.", "A real form can lie above another if it is made at high pressure or temperature. DFT can also misrank two forms, as r²SCAN puts rutile above anatase, and hcp Co above bcc.", "r²SCAN puts the magnetic metals Cr, Fe and Co too low in energy beside many of their compounds, so one that has been made can seem unstable, most of all where that element is among its competing phases.", "r²SCAN can give a metal moments that are too large, or that the real one lacks, and can choose the wrong order."], "caution": "Some of these results are doubtful; see the notes after them.", "values": {"lines_allowed_by_symmetry": 9, "strongest_line_cm-1": null, "strongest_line_percent_of_area": null, "strongest_line_efficiency_1e-9_per_cm_per_sr": null, "total_efficiency_1e-9_per_cm_per_sr": null, "lines": [{"frequency_cm-1": 124, "symmetry": "E", "kinetic_energy_and_motion": "Ge 77%, Fe 23%"}, {"frequency_cm-1": 132, "symmetry": "T", "kinetic_energy_and_motion": "Ge 62%, Fe 38%"}, {"frequency_cm-1": 167, "symmetry": "T", "kinetic_energy_and_motion": "Ge 68%, Fe 32%"}, {"frequency_cm-1": 171, "symmetry": "A", "kinetic_energy_and_motion": "Fe 78%, Ge 22%; stretches Fe–Ge"}, {"frequency_cm-1": 211, "symmetry": "T", "kinetic_energy_and_motion": "Fe 70%, Ge 30%; stretches Fe–Ge"}, {"frequency_cm-1": 219, "symmetry": "A", "kinetic_energy_and_motion": "Ge 78%, Fe 22%"}, {"frequency_cm-1": 223, "symmetry": "E", "kinetic_energy_and_motion": "Fe 77%, Ge 23%; stretches Fe–Ge"}, {"frequency_cm-1": 231, "symmetry": "T", "kinetic_energy_and_motion": "Fe 72%, Ge 28%; stretches Fe–Ge"}, {"frequency_cm-1": 281, "symmetry": "T", "kinetic_energy_and_motion": "Ge 56%, Fe 44%; stretches Fe–Ge"}], "optical_modes_by_where_symmetry_allows_them": {"Raman": "2A + 2E", "Raman and infrared": "5T"}}, "structure": {"cell": {"a": 4.723}, "sites": [["Fe", "4a", 0.1146, 0.1146, 0.1146], ["Ge", "4a", 0.4074, 0.4074, 0.4074]], "relaxed_in": "r²SCAN", "starting_structure": "a measured one from the Crystallography Open Database"}, "ground_state": {"method": "r²SCAN", "program": "dft", "energy_above_hull_meV_per_atom": 164, "magnetic_order": "antiferromagnetic"}, "notes_on_the_results": {"notes": ["In r²SCAN the crystal has no gap, so any laser would be in resonance.", "A separate calculation of its harmonic spectrum, by frozen waves, found no imaginary mode at its own wavevectors.", "The remaining notes are on the crystal's structure and ground state.", "Another structure of this formula, one from the Materials Project in space group P6/mmm, lies 105 meV per atom below the crystal.", "In its magnetic order, a distortion strains the crystal by up to 1.7% and shifts atoms by up to 0.09 Å, which is averaged out in the structure that is given."]}, "run_times": {"this_property": ["r²SCAN finite-difference Γ-point phonons with their ground state (8 atoms, 896 k-points, spin-polarised): 35 min on 16 vCPUs (AMD EPYC)."]}}